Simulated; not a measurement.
{"formula": "Fr4ZnAs2", "space_group": "R-3m", "property": "spin–orbit splittings at the band edges", "method": {"name": "r²SCAN with spin–orbit coupling", "program": "dft", "known_error": "In our tests on 11 semiconductors with no atom heavier than tellurium, r²SCAN's split-off energies were typically 5% under the measured ones (in Carrier and Wei, arXiv:cond-mat/0403409), while its gaps are usually too narrow, and its spin splittings have had only one test against measurement (Sakano et al., arXiv:1205.3005)."}, "notes": ["The bands, and so the gap, were made self-consistent with spin–orbit coupling, with no atom moved.", "The crystal has an inversion, which with time reversal keeps every level twofold, so no band's spins are split.", "Coordinates of k are in the reciprocal axes of the conventional cell.", "The remaining notes are on the crystal's structure and ground state.", "Nearly all the compounds of Fr from which the hull is built are copies of like elements' compounds, so a missing competing phase is likelier than usual."], "caution": "The crystal's structure or ground state is in some doubt; see the notes after the results.", "structure": {"cell": {"a": 6.3, "c": 28.289}, "sites": [["Fr", "6c", 0, 0, 0.2092], ["Fr", "6c", 0, 0, 0.3733], ["Zn", "3a", 0, 0, 0], ["As", "6c", 0, 0, 0.0808]], "relaxed_in": "r²SCAN+rVV10", "starting_structure": "a guess, made by putting other elements into another crystal's structure, with its cell estimated from like compounds, by learned potentials and a fit to DFT's volumes"}, "values": {"r²SCAN_gap_without_the_coupling_eV": 0.63, "r²SCAN_gap_with_the_coupling_eV": 0.63, "valence_top_at": "zone-boundary point k = (0.5, 0, 0.5)", "conduction_bottom_at": "Γ", "valence_spin_splitting_meV": 0, "valence_spin_splitting_coefficient_α_eV_Å": 0, "conduction_spin_splitting_meV": 0, "conduction_spin_splitting_coefficient_α_eV_Å": 0}, "ground_state": {"method": "r²SCAN+rVV10", "program": "dft", "energy_above_hull_meV_per_atom": 0, "magnetic_order": "none"}, "notes_on_the_results": {"notes": ["Without the coupling, neither edge is a threefold level that lies clear of the other bands, so no split-off energy is given.", "The remaining notes are on the crystal's structure and ground state.", "At its size, the gap in r²SCAN+rVV10 is typically 20 to 40% too narrow, by our tests, and can be under half the real one."]}, "run_times": {"this_property": ["r²SCAN single point, 2 runs (7 atoms): 13 s (32 k-points) and 29 s (196 k-points) on 4 vCPUs (Intel Xeon).", "r²SCAN single point with band energies, 2 runs (7 atoms, 108 k-points): 22 s (bands at 9 k-points) and 37 s (bands at 49 k-points) on 4 vCPUs (Intel Xeon).", "r²SCAN+SOC single point with band energies (7 atoms, 49 k-points, with a search for the band edges over many further k-points): 3.7 min on 16 vCPUs (Intel Xeon).", "Together these used 66 vCPU-minutes."]}}